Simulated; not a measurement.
{"series": "Capture at the levels of Al_C–Al_C in diamond", "what_changes": "the charge", "about": "These values are gathered from the members' own records, and the series may have further members that aren't given here. A pair of members is compared in the methods that have both. The methods disagree on it if two put it in opposite orders, each by more than any stated margin, and it's otherwise too close to tell if one is within that margin. Signs are counted likewise. A percentage is null where the mean size is within the margin. Agreement between methods doesn't show that they're right.", "quantities": [{"quantity": "the level above the valence band, in eV", "methods_and_checks": ["DFT, in supercells of 120 to 224 sites, with the screened hybrid HSE06, r²SCAN with 1/ε∞ of exact exchange (DD-r²SCAN), the middle-range hybrid HISS and plain r²SCAN. Each has its own band edges and its own curves, along the line between the two charges' minima. A small v is a vacancy. HSE06's levels passed their lab check, missing 55 measured ones, mostly in Si, Ge and GaN, by 0.13 eV on average (10% of the gap), while HISS's and r²SCAN's failed it. HSE06's differences within a host missed by 0.14 eV, nearly their own mean size, its only three in oxides were about 0.4 eV too shallow, and no gate oxide or silicon nitride was checked."], "members": [{"member": "(+1/0)", "note": "Its own record has further notes. In Al_C–Al_C(+1), Al has left its site. In Al_C–Al_C(0), Al has left its site.", "HSE06": 0.53, "DD-r²SCAN": 0.65, "HISS": 0.69, "r²SCAN": 0.23}, {"member": "(0/-1)", "note": "Its own record has further notes. In Al_C–Al_C(0), Al has left its site. In Al_C–Al_C(-1), Al has left its site.", "HSE06": 4.01, "DD-r²SCAN": 4.02, "HISS": 4.39, "r²SCAN": 3.36}, {"member": "(-1/-2)", "note": "Its own record has further notes. In Al_C–Al_C(-1), Al has left its site. In Al_C–Al_C(-2), Al has left its site.", "HSE06": 4.51, "DD-r²SCAN": 4.72, "HISS": 4.95, "r²SCAN": 4.03}], "agreement": {"margin": 0.03, "all methods": {"on_each_member's_sign": {"agree": 3, "disagree": 0}, "on_each_pair's_order": {"agree": 3, "disagree": 0}}, "DD-r²SCAN against HSE06": {"on_each_member's_sign": {"agree": 3, "disagree": 0}, "on_each_pair's_order": {"agree": 3, "disagree": 0}, "mean_difference": 0.113, "mean_absolute_difference_as_percent_of_the_mean_size": 3.8, "mean_absolute_difference_in_changes_between_members_as_percent_of_their_mean_size": 5.0}, "HISS against HSE06": {"on_each_member's_sign": {"agree": 3, "disagree": 0}, "on_each_pair's_order": {"agree": 3, "disagree": 0}, "mean_difference": 0.327, "mean_absolute_difference_as_percent_of_the_mean_size": 10.8, "mean_absolute_difference_in_changes_between_members_as_percent_of_their_mean_size": 7.0}, "r²SCAN against HSE06": {"on_each_member's_sign": {"agree": 3, "disagree": 0}, "on_each_pair's_order": {"agree": 3, "disagree": 0}, "mean_difference": -0.477, "mean_absolute_difference_as_percent_of_the_mean_size": 15.8, "mean_absolute_difference_in_changes_between_members_as_percent_of_their_mean_size": 8.8}}}, {"quantity": "the mean of the two charges' relaxation energies, in eV", "methods_and_checks": ["DFT, in supercells of 120 to 224 sites, with the screened hybrid HSE06, r²SCAN with 1/ε∞ of exact exchange (DD-r²SCAN), the middle-range hybrid HISS and plain r²SCAN. Each has its own band edges and its own curves, along the line between the two charges' minima. A small v is a vacancy. These missed their lab check: 20 in HSE06, mostly in GaN, were too large by 0.17 eV on average (53% of their mean), as an offset and not a factor, though changes within a host were good to 28%."], "members": [{"member": "(+1/0)", "note": "Its own record has further notes. In Al_C–Al_C(+1), Al has left its site. In Al_C–Al_C(0), Al has left its site.", "HSE06": 0.26, "DD-r²SCAN": 0.28, "HISS": 0.36, "r²SCAN": 0.15}, {"member": "(0/-1)", "note": "Its own record has further notes. In Al_C–Al_C(0), Al has left its site. In Al_C–Al_C(-1), Al has left its site. HSE06's, DD-r²SCAN's, HISS's and r²SCAN's rest on an extended curve.", "HSE06": 1.87, "DD-r²SCAN": 1.93, "HISS": 2.18, "r²SCAN": 1.74}, {"member": "(-1/-2)", "note": "Its own record has further notes. In Al_C–Al_C(-1), Al has left its site. In Al_C–Al_C(-2), Al has left its site.", "HSE06": 0.43, "DD-r²SCAN": 0.44, "HISS": 0.48, "r²SCAN": 0.38}], "agreement": {"margin": 0.03, "all methods": {"on_each_member's_sign": {"agree": 3, "disagree": 0}, "on_each_pair's_order": {"agree": 3, "disagree": 0}}, "DD-r²SCAN against HSE06": {"on_each_member's_sign": {"agree": 3, "disagree": 0}, "on_each_pair's_order": {"agree": 3, "disagree": 0}, "mean_difference": 0.03, "mean_absolute_difference_as_percent_of_the_mean_size": 3.5, "mean_absolute_difference_in_changes_between_members_as_percent_of_their_mean_size": 3.1}, "HISS against HSE06": {"on_each_member's_sign": {"agree": 3, "disagree": 0}, "on_each_pair's_order": {"agree": 3, "disagree": 0}, "mean_difference": 0.153, "mean_absolute_difference_as_percent_of_the_mean_size": 18.0, "mean_absolute_difference_in_changes_between_members_as_percent_of_their_mean_size": 16.1}, "r²SCAN against HSE06": {"on_each_member's_sign": {"agree": 3, "disagree": 0}, "on_each_pair's_order": {"agree": 3, "disagree": 0}, "mean_difference": -0.0967, "mean_absolute_difference_as_percent_of_the_mean_size": 11.3, "mean_absolute_difference_in_changes_between_members_as_percent_of_their_mean_size": 5.0}}}, {"quantity": "the classical barrier to capturing an electron, in eV, where the level is in the gap and the curves give one under 2.5", "methods_and_checks": ["DFT, in supercells of 120 to 224 sites, with the screened hybrid HSE06, r²SCAN with 1/ε∞ of exact exchange (DD-r²SCAN), the middle-range hybrid HISS and plain r²SCAN. Each has its own band edges and its own curves, along the line between the two charges' minima. A small v is a vacancy. These missed their lab check: half of 16 in HSE06 were 0.12 to 2.3 eV where the measured activation energy is under 0.09, so a high one doesn't show that the real capture is slow."], "members": [{"member": "(+1/0)", "note": "Its own record has further notes. In Al_C–Al_C(+1), Al has left its site. In Al_C–Al_C(0), Al has left its site. HSE06's is over 2.5."}, {"member": "(0/-1)", "note": "Its own record has further notes. In Al_C–Al_C(0), Al has left its site. In Al_C–Al_C(-1), Al has left its site. DD-r²SCAN's, HISS's and r²SCAN's rest on an extended curve.", "DD-r²SCAN": 0.08}, {"member": "(-1/-2)", "note": "Its own record has further notes. In Al_C–Al_C(-1), Al has left its site. In Al_C–Al_C(-2), Al has left its site.", "HSE06": 0.05, "DD-r²SCAN": 0.08, "r²SCAN": 0.0}]}]}